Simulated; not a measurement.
{"formula": "Ca2LaSbN", "space_group": "P4/mmm", "property": "plasma frequency and Fermi velocity", "method": {"name": "r²SCAN", "program": "The DFT code and BoltzTraP2 26.3.1", "known_error": "In our tests on 28 metals, its plasma frequencies missed the measured ones by 13% in the median and were mostly too high, most of all in the magnets Fe and FeSn, at 1.7 and 2.6 times the measured."}, "notes": ["BoltzTraP2 interpolated the bands from 168 irreducible k-points. The sums over the Fermi surface are at 300 K, without spin–orbit coupling. The plasma frequency is Drude's, unscreened. All electrons are taken to have one mean free path λ, which isn't calculated. Correlations that make electrons heavier are left out."], "structure": {"cell": {"a": 4.901, "c": 5.013}, "sites": [["Ca", "2e", 0, 0.5, 0.5], ["La", "1a", 0, 0, 0], ["Sb", "1c", 0.5, 0.5, 0], ["N", "1b", 0, 0, 0.5]], "relaxed_in": "r²SCAN", "starting_structure": "a calculated one from the Alexandria database"}, "values": {"plasma_frequency_eV": 3.39, "rms_fermi_velocity_1e5_m_per_s": 4.97, "resistivity_times_mean_free_path_1e-16_ohm_m2": 22.2, "lowest_plasma_frequency_eV": 3.12, "highest_plasma_frequency_eV": 3.52, "resistivity_times_mean_free_path_along_best_axis_1e-16_ohm_m2": 20.7, "resistivity_times_mean_free_path_along_worst_axis_1e-16_ohm_m2": 25.8}, "ground_state": {"method": "r²SCAN", "program": "dft", "energy_above_hull_meV_per_atom": 58, "magnetic_order": "none"}, "notes_on_the_results": {"notes": ["The plasma frequency is 3.52 eV in the ab plane and 3.12 along c, with a root mean square of 3.39. On their own k-mesh, these sums have 0.43 states per eV and atom at the Fermi level.", "The resistivity times λ is 20.7 × 10⁻¹⁶ Ω m² in the ab plane and 25.8 along c, with a harmonic mean of 22.2."]}, "run_times": {"this_property": ["r²SCAN single point with band energies, 3 runs (5 atoms, 360 k-points): from 10 s (bands at 70 k-points) to 13 s (bands at 320 k-points) on 4 vCPUs (AMD EPYC), summing to 35 s.", "BoltzTraP2, band interpolation and Boltzmann transport, 2 runs (5 atoms, 5 bands): 4 s (168 irreducible k-points) and 5 s (70 irreducible k-points) on 4 vCPUs (Intel Xeon).", "Together these used 2.9 vCPU-minutes."]}}